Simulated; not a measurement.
{"formula": "MnNi7Bi2As2", "space_group": "I4/mmm", "property": "magnetocrystalline anisotropy and orbital moments", "method": {"name": "r²SCAN with spin–orbit coupling, in the projected form, by second variation, summed by tetrahedra", "program": "dft", "known_error": "On 20 ferromagnetic metals in our tests, given their measured structures and orders, it had the measured easy direction for 16 and the anisotropy constant within a factor of two for 10, but another order can reverse its sign. r²SCAN has no unique form for spins that can tilt. On 60 random magnets with small cells, in the DFT code but with smearing, older PAW data and coarser k-meshes, the spin–orbit part in its multicollinear form, which we trust less, differed from the projected form's by a median of 21%, and had the other sign for 6. In the projected form, second variation came within 10% of self-consistent runs for 56 of the 58 of those that had both."}, "notes": ["With so heavy an element, second variation can be a third off a self-consistent result.", "The anisotropy is for 0 K, and includes the dipolar energy. We haven't tested the orbital moments against measurements.", "An element's sites are numbered as they come in the structure.", "The remaining notes are on the crystal's structure and ground state.", "r²SCAN can give a metal moments that are too large, or that the real one lacks, and can choose the wrong order."], "values": {"anisotropy_constant_MJ_per_m3": -0.3, "anisotropy_energy_meV_per_magnetic_atom": -0.35, "easy_plane_at_right_angles_to": "c", "direction_is_clear_of_the_k_point_error": true, "field_that_turns_it_out_of_the_plane_T": 2.9, "spin_magnetisation_T": 0.26, "orbital_moments_μB": {"spins along c": {"Mn": 0.017, "Ni1": 0.025, "Ni3": 0.002}, "spins along [110]": {"Mn": 0.015, "Ni1": 0.017, "Ni3": -0.001}}}, "structure": {"cell": {"a": 3.664, "c": 28.193}, "sites": [["Mn", "2a", 0, 0, 0], ["Ni", "2b", 0, 0, 0.5], ["Ni", "4e", 0, 0, 0.3073], ["Ni", "8g", 0, 0.5, 0.0615], ["Bi", "4e", 0, 0, 0.2092], ["As", "4e", 0, 0, 0.3887]], "relaxed_in": "r²SCAN", "starting_structure": "a calculated one from the Alexandria database"}, "ground_state": {"method": "r²SCAN", "program": "dft", "energy_above_hull_meV_per_atom": 96, "magnetic_order": "ferromagnetic"}, "notes_on_the_results": {"notes": ["Spin–orbit coupling is added to the collinear state by second variation. In r²SCAN the spin moments within atomic spheres are Mn 3.64, Ni1 0.36, Ni3 0.13, As −0.04 μB. The magnetic atoms are taken to be those of Mn.", "The spins lie in the plane at right angles to c. Along c they cost 0.352 meV per magnetic atom more, so K = −0.298 MJ/m³, to within about 0.085 from the k-points and how they are summed.", "In meV per magnetic atom, the energy along [110] less that along c is made of −0.173 from spin–orbit coupling in second variation with smearing, −0.074 from removing the smearing and −0.106 from the dipolar fields between the atoms (without a sample's shape). Half the change in each element's spin–orbit energy is Mn +0.093, Ni −0.063, Bi −0.178, As −0.008. That splits what two elements cause together equally between them, and would add up to the first part if second order were exact.", "Orbital moments are means over a site's atoms, projected on orthogonalised (Löwdin) atomic orbitals, in second variation, and positive where parallel to the atom's spin.", "As a magnet it has no easy axis, and so no magnetic hardness.", "The dipolar part is summed over the spin density of the run without spin–orbit coupling. It leaves out each atom's field on itself, taking an atom to be all the points that lie nearest to it.", "In its projected form, r²SCAN sees the spin density only along the direction that is being tested, so a tilt of the spins away from that direction has no exchange field.", "The finest k-mesh has 5,400 points. The directions' energies are summed on it by tetrahedra, which have no smearing but converge more slowly with the k-mesh. The density, the spin and orbital moments and the elements' shares have a Gaussian smearing of 0.1 eV. The PAW data and the cutoff, of 528 eV, are the defaults of the DFT code."]}, "run_times": {"this_property": ["r²SCAN single point (12 atoms, 200 k-points, spin-polarised): 28 s on 4 vCPUs (Intel Xeon).", "NumPy and SciPy, dipolar sum over the spin density: 7 s on 4 vCPUs (Intel Xeon).", "r²SCAN single point with force-theorem magnetic anisotropy, continued from the converged state, 3 runs (12 atoms, 200 k-points, spin-polarised): from 67 s to 7.5 min (5,400-point k-mesh for the non-self-consistent bands) on 4 vCPUs (Intel Xeon), summing to 12 min.", "Together these used 50 vCPU-minutes."]}}